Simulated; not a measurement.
{"formula": "La3Re2O9", "space_group": "P-1", "property": "band gap", "method": {"name": "HSE06, without phonons or spin–orbit coupling, but for the values that name the coupling", "program": "dft", "known_error": "In our tests on 150 semiconductors to which it gave 1 to 4 eV, HSE06 missed the measured gap by 0.3 eV on average, and was up to about 1 eV too narrow in ionic ones."}, "notes": ["The change that spin–orbit coupling makes to the gap is from HSE06 made self-consistent with it.", "Coordinates of k are in the reciprocal axes of the conventional cell."], "values": {"band_gap_eV": 1.21, "gap_type": "indirect", "valence_top_at": "zone-boundary point k = (0.5, 0.5, 0.5)", "conduction_bottom_at": "zone-boundary point k = (0, 0, 0.5)", "least_direct_gap_eV": 1.31, "least_direct_gap_at": "Γ", "band_gap_with_spin_orbit_eV": 1.22, "least_direct_gap_with_spin_orbit_eV": 1.31}, "structure": {"cell": {"a": 5.674, "b": 6.87, "c": 11.158, "alpha": 77.57, "beta": 75.65, "gamma": 69.14}, "sites": [["La", "2i", 0.0043, 0.2229, 0.2691], ["La", "2i", 0.2244, 0.1632, 0.8824], ["La", "2i", 0.2819, 0.5944, 0.3811], ["Re", "2i", 0.3574, 0.1211, 0.5701], ["Re", "2i", 0.49, 0.6103, 0.9096], ["O", "2i", 0.068, 0.1145, 0.7099], ["O", "2i", 0.1175, 0.2518, 0.4608], ["O", "2i", 0.1476, 0.8103, 0.9356], ["O", "2i", 0.1806, 0.5098, 0.1884], ["O", "2i", 0.3029, 0.4152, 0.5904], ["O", "2i", 0.3602, 0.4797, 0.8162], ["O", "2i", 0.3723, 0.8221, 0.576], ["O", "2i", 0.3885, 0.1725, 0.0727], ["O", "2i", 0.416, 0.9402, 0.3144]], "relaxed_in": "r²SCAN", "starting_structure": "a measured one from the Crystallography Open Database"}, "ground_state": {"method": "r²SCAN", "program": "dft", "energy_above_hull_meV_per_atom": 0, "band_gap_eV": 0.42, "band_gap_with_spin_orbit_eV": 0.43, "magnetic_order": "none"}, "run_times": {"this_property": ["HSE06 single point with band energies (28 atoms, 40 k-points, bands at 4 k-points): 54 s on 32 vCPUs (AMD EPYC).", "HSE06 single point with band energies (28 atoms, 12 k-points, bands at 2 k-points): 67 s on 16 vCPUs (AMD EPYC).", "HSE06+SOC single point with band energies (28 atoms, 12 k-points, bands at 2 k-points): 3.8 min on 32 vCPUs (AMD EPYC).", "Together these used 2.8 vCPU-hours."]}}